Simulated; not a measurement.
{"material": "amorphous Al oxynitride with 43% N", "nominal_atomic_percent": {"Al": 44.75, "N": 23.76, "O": 31.49}, "how_its_cells_were_made": "The learned potential PET-MAD-S 1.6 cooled 6 melts of about 98 atoms (starting temperature 3400 to 4100 K) at 76 to 270 K/ps, with its pressure corrected to DFT's, to 45% of their starting temperature, and then to 300 K in a few ps. VASP, in r²SCAN+rVV10 without spin, then relaxed each glass's atoms and volume at 0 K. Springs kept the hot anions from pairing. So fast a quench leaves more disorder than a real glass has, and the composition may really crystallise or unmix.", "cell": "Number 3 of 6. One cell's values scatter about the glass's.", "atoms_in_the_cell": {"Al": 43, "N": 23, "O": 30}, "structure": {"method": "A learned potential's quench, last relaxed in r²SCAN+rVV10 by our DFT code.", "cubic_cell_side_angstrom": 10.179, "positions_angstrom": {"Al": [[4.54, 8.39, 5.82], [0.38, 1.64, 3.5], [4.17, 4.03, 3.54], [4.81, 1.46, 5.0], [8.91, 3.27, 8.6], [10.14, 1.72, 0.87], [1.88, 9.97, 10.11], [6.98, 2.45, 6.17], [7.08, 0.76, 8.56], [1.67, 3.99, 8.04], [1.49, 1.41, 7.61], [4.23, 9.48, 8.67], [9.2, 7.21, 4.86], [9.33, 0.04, 5.88], [2.24, 6.27, 5.7], [5.62, 0.07, 1.31], [7.61, 1.82, 3.0], [4.93, 4.5, 5.93], [2.45, 3.18, 5.21], [2.21, 3.7, 1.35], [4.85, 5.63, 1.07], [7.45, 8.34, 7.11], [3.43, 8.07, 0.78], [6.73, 8.49, 10.14], [5.96, 3.75, 8.6], [7.53, 4.65, 4.09], [0.25, 5.06, 3.65], [8.76, 9.85, 1.0], [7.65, 5.34, 6.92], [5.23, 7.56, 3.02], [9.73, 3.1, 5.81], [6.92, 9.6, 4.38], [1.29, 7.0, 8.7], [4.99, 2.8, 0.86], [2.84, 0.98, 2.55], [4.11, 1.86, 7.84], [0.04, 4.74, 0.51], [7.99, 6.63, 1.99], [8.8, 6.61, 9.3], [7.69, 3.73, 1.07], [2.14, 9.68, 5.45], [5.34, 6.69, 8.41], [9.9, 9.55, 8.27]], "N": [[1.48, 2.06, 1.83], [3.29, 4.86, 5.08], [0.73, 3.44, 4.45], [7.33, 2.53, 8.09], [3.97, 4.13, 1.72], [2.81, 0.57, 8.7], [9.24, 3.16, 0.21], [6.71, 1.28, 4.59], [9.13, 0.95, 2.32], [6.07, 9.21, 2.81], [7.2, 0.08, 0.1], [5.17, 2.69, 6.39], [0.06, 0.12, 9.97], [5.83, 5.22, 7.39], [0.8, 10.08, 6.73], [2.62, 2.73, 7.02], [7.1, 7.41, 8.73], [8.68, 6.05, 3.56], [3.57, 2.29, 3.94], [8.3, 9.96, 7.44], [0.15, 2.87, 7.57], [8.07, 3.97, 5.73], [4.93, 8.9, 0.13]], "O": [[4.3, 1.25, 1.46], [0.95, 4.86, 2.04], [5.78, 4.47, 4.25], [4.49, 8.03, 7.6], [8.17, 6.9, 6.26], [8.64, 5.07, 8.34], [4.94, 7.17, 4.65], [2.64, 7.99, 5.69], [3.91, 10.13, 5.55], [4.32, 6.25, 9.73], [1.62, 0.37, 3.98], [1.66, 4.02, 9.84], [9.37, 1.53, 5.01], [6.3, 8.9, 5.89], [8.33, 8.07, 0.99], [8.76, 8.96, 4.71], [6.57, 2.26, 1.58], [9.92, 7.8, 8.24], [0.31, 6.25, 9.9], [1.82, 5.77, 7.48], [2.26, 8.19, 9.57], [6.24, 6.39, 2.01], [3.85, 6.96, 2.04], [0.65, 6.38, 4.87], [8.13, 3.56, 2.86], [8.47, 5.47, 0.79], [4.6, 2.83, 9.26], [6.21, 4.31, 0.18], [5.39, 0.48, 8.04], [2.56, 9.54, 1.53]]}}, "density": {"method": "The volume that VASP's r²SCAN+rVV10 gave after the learned potential's quench.", "known_error": "It was 4% from the measured density (root mean square) in 45 oxide glasses and dense films.", "g_per_cm3": 3.09}, "thermal_conductivity": {"method": "Calculated by the harmonic theory of Allen and Feldman, in r²SCAN+rVV10 without spin, by our plane-wave PAW DFT code. That relaxed the cell's atoms again at its volume, to 0.003 eV/Å, and found its force constants by perturbation theory, at 500 eV and Γ. They were interpolated to 4×4×4 wavevectors, with the long-ranged forces of the Born charges. A mode's diffusivity sums its couplings to the others by the heat flux, and we gave that sum's delta function a Gaussian's standard deviation of 1.7 meV, which is four spacings of the lower half of the modes. The modes have Bose–Einstein statistics, and the structure is frozen at every temperature. Anharmonicity, the long free paths of sound waves, any electrons' heat and a film's interfaces are left out.", "known_error": "It usually reads low, and it failed its check on films. For about 55 bulk oxide glasses at room temperature, it gave a median 0.8 of the measured value, and 0.65 to 1.1 for eight in ten. About a quarter of those were measured as diffusivities, which we multiplied by our own heat capacities. For 19 oxide and nitride films the median was 0.8 too, but that range was 0.5 to 1.6, and it predicted the changes between one laboratory's films no better than assuming none. In–Zn and In–Ga–Zn oxides read 0.45 to 0.75, and no oxide of Hf or Zr could be checked. Other temperatures are nearly unchecked, and the cold values can be much lower still, as Si₃N₄'s was at 100 K.", "cautions": ["Some of these results are doubtful; see the notes after them."], "at_300_k_w_per_m_k": 1.55, "along_x_y_and_z_at_300_k_w_per_m_k": [1.49, 1.59, 1.56], "by_temperature_w_per_m_k": {"100 K": 0.568, "150 K": 0.926, "200 K": 1.2, "250 K": 1.4, "300 K": 1.55, "400 K": 1.74, "500 K": 1.85, "600 K": 1.91}, "notes_on_the_results": {"cautions": ["In this cell, halving or doubling the Gaussian changes the value at 100 K by 15%."]}}, "dielectric_response": {"method": "Perturbation theory in r²SCAN+rVV10 by our DFT code, on a shifted 2×2×2 mesh, with the ions' part from the harmonic modes at Γ. One soft mode can dominate that part in a cell.", "known_error": "These weren't themselves checked against measurements. In 356 oxide cells both constants were a median 2% above those of a method in VASP, whose static constant erred by about 25% against measured oxides. That one was 1.6 to 1.8 times too high for five of nine films with much La or Zr, and only 0.4 to 0.6 of the four highest measured constants, those of Nb₂O₅, SrTa₂O₆, LaLuO₃ and a bismuth borate.", "electronic_dielectric_constant": 3.44, "static_dielectric_constant": 8.95, "mean_born_charges_e": {"Al": 2.64, "N": -2.32, "O": -2.01}}, "notes_on_the_results": {"remarks": ["1 of the 6 melts showed Bragg peaks at first, and ended amorphous only when cooled again, faster."]}, "run_times": ["r²SCAN+rVV10 relaxation, perturbation theory with a field and Allen–Feldman sums in our DFT code (96 atoms): 269 s on 16 vCPUs (AMD EPYC)."]}